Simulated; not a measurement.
{"formula": "LiFeAsO4", "space_group": "Pnma", "property": "electric field gradients and quadrupole couplings", "method": {"name": "r²SCAN+U (U = 2.5 eV on Fe)", "program": "dft", "known_error": "In our tests on 74 crystals, none a known magnet or with a U, 83 quadrupole couplings lay typically 10% from the measured ones, but small ones can be far off, and in four salts with nearly degenerate d orbitals Fe's Mössbauer splittings were mostly 1.6 to 3 times too large."}, "notes": ["The gradients are for atoms at rest. Vzz is the tensor's principal value of largest size. A coupling is the size of eQVzz/h, for the isotope's tabulated quadrupole moment Q (Stone, IAEA, INDC(NDS)-0833, 2021). A site's number counts its element's sites in the structure's order.", "The gradients are those of the magnetic state, whose order, uneven filling of the orbitals or slight distortion can give a site a gradient or an asymmetry that the structure's symmetry forbids. Where it makes a site's atoms differ, the largest is given. An NQR line leaves out the hyperfine field of that order, which would split it.", "The remaining notes are on the crystal's structure and ground state.", "In our tests on oxides, the gap in r²SCAN with a U missed measured ones by 0.5 eV on average, and was about as often too wide as too narrow.", "r²SCAN+U can choose the wrong magnetic order, or give one to a crystal that really has none."], "caution": "The crystal's structure or ground state is in some doubt; see the notes after the results.", "values": {"sites": {"Li": {"Vzz_1e21_V_per_m2": 0.109, "asymmetry": 0.48, "isotope": "7Li", "quadrupole_coupling_size_MHz": 0.105, "highest_NQR_line_MHz": 0.055}, "Fe": {"Vzz_1e21_V_per_m2": 17.1, "asymmetry": 0.46}, "As": {"Vzz_1e21_V_per_m2": -3.61, "asymmetry": 0.71, "Vzz_axis": "at 15° to its shortest bond (to O)", "isotope": "75As", "quadrupole_coupling_size_MHz": 27.2, "highest_NQR_line_MHz": 14.7}, "O1": {"Vzz_1e21_V_per_m2": 12.4, "asymmetry": 0.17, "isotope": "17O", "quadrupole_coupling_size_MHz": 7.7, "highest_NQR_line_MHz": 2.3}, "O2": {"Vzz_1e21_V_per_m2": 13.3, "asymmetry": 0.2, "isotope": "17O", "quadrupole_coupling_size_MHz": 8.25, "highest_NQR_line_MHz": 2.46}, "O3": {"Vzz_1e21_V_per_m2": 11.6, "asymmetry": 0.35, "isotope": "17O", "quadrupole_coupling_size_MHz": 7.18, "highest_NQR_line_MHz": 2.1}}}, "structure": {"cell": {"a": 10.591, "b": 6.082, "c": 4.872}, "sites": [["Li", "4a", 0, 0, 0], ["Fe", "4c", 0.2223, 0.25, 0.4836], ["As", "4c", 0.4069, 0.25, 0.9327], ["O", "4c", 0.0521, 0.25, 0.7124], ["O", "4c", 0.407, 0.25, 0.2767], ["O", "8d", 0.1692, 0.5335, 0.2823]], "relaxed_in": "r²SCAN+U (U = 2.5 eV on Fe)", "starting_structure": "a calculated one from the Materials Project"}, "ground_state": {"method": "r²SCAN+U", "program": "dft", "energy_above_hull_meV_per_atom": 7, "magnetic_order": "antiferromagnetic"}, "notes_on_the_results": {"notes": ["By Löwdin's projections, As's p orbital along the axis of Vzz holds 0.68 electrons, and the two across it 0.69 each on average. These counts move charge from anions to cations, so they compare only between sites with like neighbours, and to about 0.03 electron. In our tests an imbalance of under 0.2 electron followed the gradient poorly.", "The remaining notes are on the crystal's structure and ground state.", "The electrons with a U may settle in several states, and this is the lowest that a search found in this cell."]}, "run_times": {"this_property": ["r²SCAN+U single point with electric field gradients (28 atoms, 120 k-points, spin-polarised): 48 s on 16 vCPUs (AMD EPYC).", "r²SCAN+U single point (28 atoms, 120 k-points, spin-polarised): 59 s on 16 vCPUs (AMD EPYC).", "Together these used 29 vCPU-minutes."]}}